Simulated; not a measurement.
{"formula": "AuIn5S8", "space_group": "F-43m", "property": "orbital make-up of the electronic states", "method": {"name": "r²SCAN, with Löwdin's projections of the states", "program": "our DFT code", "known_error": "In our tests on 61 crystals, our DFT code and VASP agreed within 0.05 eV on a centre and 1 point on a share nine times in ten, but another choice of orbitals often changes a share by 10 to 60% of itself, and typically moves a centre by 0.1 eV, or by 0.3 for an early metal's d and 0.7 for a metal's p."}, "notes": ["Our DFT code projects the states on free atoms' orbitals, made orthogonal by Löwdin's method, and our own script averages over energy, so counts and shares are approximate.", "A shell's centre is the mean energy of the middle 80% of its filled states, over all its element's atoms, and its marks are the means around their 10% and 90% points. Its count includes its share of the bonds, so a formally empty shell has one too.", "Energies are from the valence-band top, and states are counted down to −12 eV, or −17 for In 5s, In 5p and S 3p. A shell may have gaps between its marks, so its centre is a mean and needn't be a level. Weight in a distant band can pull a mark far out, and the centre too.", "The shares of the highest filled and the lowest empty state are means over any states that are degenerate with them. Those within 0.3 eV can differ, since a flatter band nearby can outweigh that state.", "The rest of the states lies in shells that aren't named, such as most elements' outer s, or in no orbital, as between the atoms. Most metals' empty p shells aren't projected on, so their neighbours' counts and shares take in part of that weight.", "These states are calculated without spin–orbit coupling, which would split Au 5d and In 5p, and could mix or swap the make-up of the band edges.", "The remaining notes are on the crystal's structure and ground state.", "The ground state's two gaps alone don't show whether spin–orbit coupling has inverted the bands."], "caution": "Some of these results are doubtful; see the notes after them.", "values": {"filled_shells": {"Au 5d": {"electrons_per_atom": 9.7, "centre_eV": -2.75, "lower_mark_eV": -4.6, "upper_mark_eV": -0.5}, "In 5s": {"electrons_per_atom": 0.9, "centre_eV": -6.42, "lower_mark_eV": -13.1, "upper_mark_eV": -3.3}, "In 5p": {"electrons_per_atom": 1.5, "centre_eV": null, "lower_mark_eV": null, "upper_mark_eV": -2.0}, "S 3p": {"electrons_per_atom": 4.7, "centre_eV": -2.96, "lower_mark_eV": -5.8, "upper_mark_eV": -0.9}}, "shares_within_0.3_eV_of_the_valence_band_top_percent": {"S 3p": 63, "Au 5d": 29, "In 5p": 2, "In 5s": 1, "the rest": 4}, "shares_within_0.3_eV_of_the_conduction_band_bottom_percent": {"In 5s": 52, "S 3p": 14, "In 5p": 7, "Au 5d": 1, "the rest": 27}, "shares_of_the_highest_filled_state_percent": {"S 3p": 65, "Au 5d": 29, "In 5p": 2, "In 5s": 1, "the rest": 4}, "shares_of_the_lowest_empty_state_percent": {"In 5s": 58, "In 5p": 6, "S 3p": 5, "the rest": 31}}, "structure": {"cell": {"a": 10.857}, "sites": [["Au", "4a", 0, 0, 0], ["In", "4c", 0.25, 0.25, 0.25], ["In", "16e", 0.6305, 0.6305, 0.6305], ["S", "16e", 0.3838, 0.3838, 0.3838], ["S", "16e", 0.8684, 0.8684, 0.8684]], "relaxed_in": "r²SCAN", "starting_structure": "a calculated one from the Alexandria database"}, "ground_state": {"method": "r²SCAN", "program": "our DFT code", "energy_above_hull_meV_per_atom": 22, "magnetic_order": "none"}, "notes_on_the_results": {"notes": ["Part of In 5p lies far down, among the s bands, which pull its lower mark down to −13.4 eV, and can pull its centre too, which comes out at −6.38 eV, so neither is given as a value.", "At the conduction-band bottom the band is so light that few k-points lie near it, so the shares within 0.3 eV of it may be off by 10 points.", "The remaining notes are on the crystal's structure and ground state.", "In r²SCAN, a gap as narrow as this crystal's is often half the real one, or less."]}, "run_times": {"this_property": ["Our DFT code, r²SCAN single point with density of states (14 atoms, 5×5×5 k-mesh, 9×9×9 k-mesh for the density of states): 18 s on 16 vCPUs (AMD EPYC)."]}}